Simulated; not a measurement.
{"formula": "Cd2PtBr8", "space_group": "C2/m", "property": "band gap", "method": {"name": "HSE06, without phonons or spin–orbit coupling, but for the values that name the coupling", "program": "dft", "known_error": "In our tests on nine compounds of Pd, Pt or Ir without moments, none an oxide, fluoride or chloride, HSE06 missed the measured gap by 0.3 eV on average, either way."}, "notes": ["HSE06's band edges were sought on its k-mesh, at points where the ground state's bands lie at or near their edges, and where its own levels pointed to a narrower gap. So a place that symmetry doesn't fix is usually taken from those bands, and is only rough.", "The change that spin–orbit coupling makes to the gap is from HSE06 made self-consistent with it.", "Coordinates of k are in the reciprocal axes of the conventional cell."], "structure": {"cell": {"a": 13.954, "b": 7.064, "c": 6.764, "beta": 93.12}, "sites": [["Cd", "4i", 0.1537, 0, 0.4866], ["Pt", "2a", 0, 0, 0], ["Br", "4i", 0.1646, 0, 0.8762], ["Br", "4i", 0.3272, 0, 0.3889], ["Br", "8j", 0.054, 0.2454, 0.2449]], "relaxed_in": "r²SCAN+rVV10", "starting_structure": "a calculated one from the Alexandria database"}, "values": {"band_gap_eV": 2.39, "gap_type": "indirect", "valence_top_at": "Γ", "conduction_bottom_at": "zone-boundary point k = (1, 0, 0)", "least_direct_gap_eV": 2.49, "least_direct_gap_at": "near k = (0.56, 0.04, −0.17)", "band_gap_with_spin_orbit_eV": 2.25, "least_direct_gap_with_spin_orbit_eV": 2.37}, "ground_state": {"method": "r²SCAN+rVV10", "program": "dft", "energy_above_hull_meV_per_atom": 65, "band_gap_eV": 1.73, "band_gap_with_spin_orbit_eV": 1.59, "magnetic_order": "none"}, "run_times": {"this_property": ["HSE06 single point with band energies, 2 runs (11 atoms): 7 s (18 k-points, bands at 2 k-points) and 13 s (36 k-points, bands at 6 k-points) on 16 vCPUs (AMD EPYC).", "HSE06+SOC single point with band energies (11 atoms, 18 k-points, bands at 2 k-points): 48 s on 16 vCPUs (AMD EPYC).", "Together these used 18 vCPU-minutes."]}}